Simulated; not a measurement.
{"formula": "Cs2KYF6", "space_group": "Fm-3m", "property": "infrared spectrum", "method": {"name": "r²SCAN, from the harmonic vibrations at Γ and the Born charges", "program": "dft", "known_error": "In our tests of r²SCAN on 200 measured infrared and Raman lines of 41 crystals, half of the frequencies were within 1.6% and nine in ten within 7%, soft ones worst, but no intensity was compared with a measurement."}, "notes": ["By symmetry, the optical modes are A1g + Eg + 2T2g, seen in Raman spectra alone; 4T1u, seen in infrared spectra alone; and T1g + T2u, seen in neither.", "Only a few kinds of bond are examined in naming a mode's motion, so it may also stretch others.", "The lines are at their harmonic, transverse frequencies, and a negative one is imaginary. Stability away from Γ wasn't calculated. Intensities are areas, averaged over directions and for a mole of the formula as it's written. A relative one has the largest as 100, and is null where symmetry forbids the line. Only the main shares of the kinetic energy are given.", "The remaining notes are on the crystal's structure and ground state.", "The gap of a halide in r²SCAN is typically 25 to 35% too narrow, by our tests."], "caution": "Some of these results are doubtful; see the notes after them.", "values": {"infrared_active_lines": 4, "strongest_line_cm-1": null, "as_calculated_for_the_unstable_structure": {"strongest_line_cm-1": 409, "its_intensity_km_per_mol": 1190, "total_intensity_km_per_mol": 1998, "highest_polar_longitudinal_frequency_cm-1": 469, "lines": [{"frequency_cm-1": -47, "symmetry": "T1g", "relative_intensity": null, "raman_active": false, "kinetic_energy": "F 100%", "motion": "turns YF₆ groups"}, {"frequency_cm-1": 46, "symmetry": "T2g", "relative_intensity": null, "raman_active": true, "kinetic_energy": "Cs 98%"}, {"frequency_cm-1": 53, "symmetry": "T1u", "relative_intensity": 26, "raman_active": false, "kinetic_energy": "Cs 45%, F 39%"}, {"frequency_cm-1": 82, "symmetry": "T2u", "relative_intensity": null, "raman_active": false, "kinetic_energy": "F 100%", "motion": "bends YF₆ groups"}, {"frequency_cm-1": 142, "symmetry": "T1u", "relative_intensity": 40, "raman_active": false, "kinetic_energy": "F 49%, K 39%", "motion": "bends YF₆ groups"}, {"frequency_cm-1": 175, "symmetry": "T2g", "relative_intensity": null, "raman_active": true, "kinetic_energy": "F 98%", "motion": "bends YF₆ groups"}, {"frequency_cm-1": 201, "symmetry": "T1u", "relative_intensity": 1, "raman_active": false, "kinetic_energy": "K 49%, Y 37%"}, {"frequency_cm-1": 393, "symmetry": "Eg", "relative_intensity": null, "raman_active": true, "kinetic_energy": "F 100%", "motion": "stretches Y–F antisymmetrically"}, {"frequency_cm-1": 409, "symmetry": "T1u", "relative_intensity": 100, "raman_active": false, "kinetic_energy": "F 77%, Y 23%", "motion": "stretches Y–F antisymmetrically"}, {"frequency_cm-1": 488, "symmetry": "A1g", "relative_intensity": null, "raman_active": true, "kinetic_energy": "F 100%", "motion": "stretches Y–F symmetrically"}]}}, "structure": {"cell": {"a": 9.436}, "sites": [["Cs", "8c", 0.25, 0.25, 0.25], ["K", "4a", 0, 0, 0], ["Y", "4b", 0.5, 0.5, 0.5], ["F", "24e", 0.2704, 0, 0]], "relaxed_in": "r²SCAN", "starting_structure": "a measured one from the Crystallography Open Database"}, "ground_state": {"method": "r²SCAN", "program": "dft", "energy_above_hull_meV_per_atom": 0, "magnetic_order": "none"}, "notes_on_the_results": {"notes": ["No line or strength counts as a value, since the structure is unstable.", "The Born charges, as means over directions and each element's atoms, are 1.29 for Cs, 1.24 for K, 3.41 for Y and −1.20 for F. A line's dipole needn't follow from the mean Born charges, since their principal values run from −1.64 to −0.99 for F. A flat surface's strongest phonon polariton, at which the permittivity is −1, lies at 449 cm⁻¹.", "An imaginary frequency means that in r²SCAN the crystal would distort along that vibration. Moving the atoms along the vibration at 47i cm⁻¹ would lower the space group to I4/m, R-3 or C2/m, or further, depending on how its components are combined."]}, "run_times": {"this_property": ["r²SCAN DFPT Γ-point phonons, permittivity and Born charges with their ground state (10 atoms, 4×4×4 k-mesh, further k-points of its own for the field's response): 16 s on 16 vCPUs (AMD EPYC)."]}}